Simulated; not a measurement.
{"formula": "SmPaSe4", "space_group": "C2/m", "property": "refractive index and optical absorption", "method": {"name": "r²SCAN+rVV10 by independent particles, moved to HSE06's gap, without excitons, local fields, phonons or spin–orbit coupling", "program": "our DFT code", "known_error": "We have no test with 4f electrons held in the core, and in our tests on 54 other crystals with direct gaps over 1.2 eV, it missed the refractive index measured below the gap by 3% on average."}, "notes": ["The onsets share the error of HSE06's gap. In our three tests on gaps that end in an empty f level, HSE06 without spin–orbit coupling lay 0 to 1.1 eV above the measured optical gap.", "Coordinates of k are in the reciprocal axes of the conventional cell.", "The remaining notes are on the crystal's structure and ground state.", "Few compounds of Pa have been made, so a missing competing phase is likelier than usual.", "Sm is calculated as trivalent, with its 4f electrons held in the core, so their moment and levels are left out. Its PAW file is pslibrary's, regenerated with an added f projector that was set by agreement with VASP.", "Sm's empty 4f level may really lie below the conduction band, and narrow the gap.", "The gap in r²SCAN+rVV10 is typically 20 to 30% too narrow, by our tests.", "With spin–orbit coupling a gap in r²SCAN+rVV10 is usually too narrow, so it needn't be nearer the real one than the gap without.", "The ground state's values with spin–orbit coupling are our DFT code's without it, plus the changes that VASP finds in r²SCAN, since our DFT code can't add it with our PAW files that hold 4f electrons in the core."], "caution": "Some of these results are doubtful; see the notes after them.", "structure": {"cell": {"a": 14.273, "b": 4.198, "c": 7.188, "beta": 120.72}, "sites": [["Sm", "2a", 0, 0, 0], ["Pa", "2d", 0, 0.5, 0.5], ["Se", "4i", 0.1239, 0, 0.7766], ["Se", "4i", 0.3772, 0, 0.6922]], "relaxed_in": "r²SCAN+rVV10", "starting_structure": "a calculated one from the Alexandria database"}, "values": {"refractive_index_at_long_wavelengths": 2.6, "electronic_permittivity": 6.75, "refractive_index_at_589_nm": 2.96, "refractive_index_at_589_nm_by_polarisation": {"nearly perpendicular to the bc plane": 2.55, "at 5° from c": 3.15, "along b": 3.15}, "birefringence_at_long_wavelengths": 0.375, "birefringence_at_589_nm": 0.603, "abbe_number": null, "onset_of_direct_absorption_at_1_per_μm_eV": 2.18, "onset_above_band_gap_eV": 0.35, "onset_of_direct_absorption_at_10_per_μm_eV": 2.68, "direct_absorption_at_589_nm_per_μm": 0.3, "efficiency_of_an_ideal_solar_cell_0.5_μm_thick_by_direct_absorption_percent": 15.7}, "ground_state": {"method": "r²SCAN+rVV10", "program": "our DFT code", "energy_above_hull_meV_per_atom": 47, "magnetic_order_without_4f_moments": "none"}, "notes_on_the_results": {"notes": ["Every transition is moved up by 0.78 eV, which makes the least direct gap 1.94 eV, as in HSE06. The band gap in HSE06 is 1.83 eV, and without phonons nothing is absorbed between the two.", "The transition across r²SCAN+rVV10's least direct gap, at the zone-boundary point k = (1, 0, −0.5), is forbidden or nearly so: its Kane energy 2|p|²/m is under 0.01 eV. The first transition at that point whose mean Kane energy is 1 eV or more lies 2.69 eV higher.", "Some polarisation reaches 1 per μm at 2.11 eV, and at 2.53 eV all of them do, a spread of 0.42 eV. The first polarisation lies along b and the last nearly perpendicular to the bc plane, 90° apart.", "Up to 9 eV, the mean ε₂, smoothed by 0.1 eV, has peaks of 7.2 at 3.5 eV, 8.3 at 4.6 eV and 7.9 at 6.8 eV.", "Light of 589 nm lies above the direct gap, so the index there is the real part of a complex one, which we haven't tested and which can change fast with the wavelength. The mean index rises by 0.3485 from 656 to 486 nm, for an Abbe number of 5.6, which doesn't count, since the crystal absorbs at or near those wavelengths.", "Sunlight (AM1.5G) offers 18.9 mA/cm² above the band gap of 1.83 eV, of which a film 500 nm thick on a mirror, with no reflection at its front, absorbs 11.2 by direct transitions. With only the radiative loss of a perfect absorber with that gap, a film's efficiency would be 15.7%.", "Local fields would lower the index and the absorption most for light polarised perpendicular to its layers. In our tests on four layered semiconductors, that index less the one within the layers was 0.2 to 0.6 too high, so a large birefringence may be half the real one, and a small one many times too small or of the wrong sign. If p, d or f levels of Pa form a band edge, spin–orbit coupling mixes them, which can brighten a weak or forbidden transition, though not one that parity forbids, and can shrink the spread between polarisations. The 4f electrons of Sm are held in the core, so every transition from or to them is missing, and the real crystal can absorb light below these onsets. r²SCAN+rVV10 misplaces the f levels of Pa, so the transitions from or to them are unreliable.", "Spin–orbit coupling, which is left out, narrows the least direct gap by an estimated 0.19 eV, and may move the onsets by as much. The absorption at 589 nm could then be much stronger.", "The remaining notes are on the crystal's structure and ground state.", "The ground state's band edges weren't searched for again with spin–orbit coupling, so its gap with that may be too wide."]}, "run_times": {"this_property": ["Our DFT code, HSE06 single point with band energies (6 atoms, 108 k-points, bands at 6 k-points): 2.0 min on 16 vCPUs (AMD EPYC).", "Our DFT code, r²SCAN+rVV10 single point with independent-particle optics (6 atoms, 96 k-points, 48-point k-mesh for the optics, 94 bands, k·p interpolation between the k-points): 67 s on 4 vCPUs (Intel Xeon).", "Our DFT code, r²SCAN+rVV10 single point with independent-particle optics (6 atoms, 96 k-points, 1 k-point for the optics, 28 empty bands): 38 s on 4 vCPUs (Intel Xeon).", "Together these used 40 vCPU-minutes."]}}